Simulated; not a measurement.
{"formula": "K2BaCdP2", "space_group": "Pmc2_1", "property": "refractive index and optical absorption", "method": {"name": "r²SCAN+rVV10 by independent particles, moved to HSE06's gap, without excitons, local fields, phonons or spin–orbit coupling", "program": "dft", "known_error": "In our tests on 54 crystals with direct gaps over 1.2 eV, it missed the refractive index measured below the gap by 3% on average, while Abbe numbers were about a quarter too high, and absorption near the edge was often only half the measured."}, "notes": ["The onsets share the error of HSE06's gap. In our tests on 150 semiconductors to which it gave 1 to 4 eV, HSE06 missed the measured gap by 0.3 eV on average, and was up to about 1 eV too narrow in ionic ones."], "caution": "Some of these results are doubtful; see the notes after them.", "values": {"refractive_index_at_long_wavelengths": 2.8, "electronic_permittivity": 7.85, "refractive_index_at_589_nm": 3.25, "refractive_index_at_589_nm_by_polarisation": {"along a": 3.44, "along b": 3.13, "along c": 3.17}, "birefringence_at_long_wavelengths": 0.112, "birefringence_at_589_nm": 0.304, "abbe_number": null, "onset_of_direct_absorption_at_1_per_μm_eV": 1.24, "onset_above_band_gap_eV": 0.16, "onset_of_direct_absorption_at_10_per_μm_eV": 2.35, "direct_absorption_at_589_nm_per_μm": 7.1, "efficiency_of_an_ideal_solar_cell_0.5_μm_thick_by_direct_absorption_percent": 27.7}, "structure": {"cell": {"a": 4.659, "b": 9.167, "c": 7.937}, "sites": [["K", "2a", 0, 0.1635, 0], ["K", "2b", 0.5, 0.0745, 0.3273], ["Ba", "2a", 0, 0.4407, 0.3485], ["Cd", "2b", 0.5, 0.3171, 0.692], ["P", "2a", 0, 0.1787, 0.6088], ["P", "2b", 0.5, 0.3925, 0.0508]], "relaxed_in": "r²SCAN+rVV10", "starting_structure": "a calculated one, made by putting other elements into a structure from the Materials Project or the Crystallography Open Database and relaxing it with the learned potential PET-OMat"}, "ground_state": {"method": "r²SCAN+rVV10", "program": "dft", "energy_above_hull_meV_per_atom": 0, "magnetic_order": "none"}, "notes_on_the_results": {"notes": ["Every transition is moved up by 0.34 eV, which makes the least direct gap 1.11 eV, as in HSE06. The band gap in HSE06 is 1.08 eV, and without phonons nothing is absorbed between the two.", "The transition across r²SCAN+rVV10's least direct gap, at Γ, is weak: its Kane energy 2|p|²/m is 0.65 eV, as a mean over polarisations (1.9 along a, 0.00 along b and 0.00 along c). The first transition at that point whose mean Kane energy is 1 eV or more lies 0.09 eV higher.", "Some polarisation reaches 1 per μm at 1.17 eV, and at 1.40 eV all of them do, a spread of 0.24 eV. By axis, it is first reached at 1.17 eV along a, 1.40 eV along b and 1.22 eV along c.", "Up to 8 eV, the mean ε₂, smoothed by 0.1 eV, has a peak of 11 at 4.1 eV.", "Light of 589 nm lies above the direct gap, so the index there is the real part of a complex one, which we haven't tested and which can change fast with the wavelength. The mean index rises by 0.3115 from 656 to 486 nm, for an Abbe number of 7.2, which doesn't count, since the crystal absorbs at or near those wavelengths.", "Sunlight (AM1.5G) offers 44.5 mA/cm² above the band gap of 1.08 eV, of which a film 500 nm thick on a mirror, with no reflection at its front, absorbs 38.2. With only the radiative loss of a perfect absorber with that gap, a film's efficiency would be 27.7%.", "The remaining notes are on the crystal's structure and ground state.", "At its size, the gap in r²SCAN+rVV10 is typically 20 to 40% too narrow, by our tests, and can be under half the real one."]}, "run_times": {"this_property": ["HSE06 single point with band energies (12 atoms, 54 k-points, bands at 5 k-points): 23 s on 16 vCPUs (AMD EPYC).", "r²SCAN+rVV10 single point with independent-particle optics (12 atoms, 108 k-points, 129 bands, k·p interpolation between the k-points): 2.4 min on 4 vCPUs (Intel Xeon).", "r²SCAN+rVV10 single point with independent-particle optics (12 atoms, 108 k-points, 1 k-point for the optics, 29 empty bands): 56 s on 4 vCPUs (Intel Xeon).", "Together these used 20 vCPU-minutes."]}}